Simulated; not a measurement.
{"formula": "Sr2HfNbO6", "space_group": "Fm-3m", "property": "relaxed structure and formation energy", "method": {"name": "r²SCAN", "program": "dft", "known_error": "On oxides and halides in our tests, it missed measured formation enthalpies by 0.07 eV per atom and volumes by 1% on average. Its competing phases and elements may have used any of our builds. Put on one zero, their energies agreed within 0.13 meV per atom in nine of ten, but about one magnetic run in fifty ended in another state."}, "notes": ["A learned potential took the relaxation's first steps, and DFT finished it. No distortion of lower symmetry was looked for, except any that an order of spins or orbitals brings, so the crystal may be unstable against one.", "The values with spin–orbit coupling rest on a further run, with no atom moved and the spins started along c. All the others leave it out.", "The hull is built from a list of measured and predicted phases of these elements, in the same method. Most of those were relaxed by a learned potential and then loosely by DFT, which in a few left the potential's cell as it was.", "In our tests the cohesive energies of 22 transition metals missed by 0.4 eV per atom on average, and a compound carries its elements' errors in proportion.", "The states at the Fermi level are averaged over about 0.1 eV.", "The formation energy is relative to fcc Sr (ferromagnetic in r²SCAN, unlike the real metal; the moments lower that metal by about 8 meV per Sr atom), hcp Hf, bcc Nb and O₂ molecules.", "Our list of phases has no other structure of this formula, so none was compared.", "The relaxed crystal is itself among the listed phases, one from the Materials Project.", "Without a U, r²SCAN can turn an insulating oxide or halide with moments into a metal.", "r²SCAN can give a metal moments that are too large, or that the real one lacks, and can choose the wrong order."], "caution": "Some of these results are doubtful; see the notes after them.", "values": {"formation_energy_eV_per_atom": -3.316, "energy_above_hull_meV_per_atom": 57, "cohesive_energy_eV_per_atom": 6.66, "band_gap_eV": 0.0, "states_at_fermi_level_per_eV_per_atom": 0.23, "unenhanced_sommerfeld_coefficient_mJ_per_K2_per_mol_of_atoms": 0.55, "density_g_per_cm3": 6.65, "volume_Å3_per_atom": 13.55, "magnetic_order": "ferromagnetic", "kind_of_order_is_decided_in_this_method": false, "net_moment_μB_per_formula_unit": 0.27, "formation_energy_with_spin_orbit_eV_per_atom": -3.316, "band_gap_with_spin_orbit_eV": 0.0, "states_at_fermi_level_with_spin_orbit_per_eV_per_atom": 0.24, "dimensions_of_bonding": 3, "is_polar": false, "nearest_neighbours_Å": {"Nb–O": 2.01, "Hf–O": 2.06, "Sr–O": 2.88}, "neighbours": {"Sr": "12 O at 2.88 Å [SrO₁₂ cuboctahedron]", "Hf": "6 O at 2.06 Å [HfO₆ octahedron]", "Nb": "6 O at 2.01 Å [NbO₆ octahedron]", "O": "1 Nb at 2.01 Å, 1 Hf at 2.06 Å (Nb–O–Hf 180°) and 4 Sr at 2.88 Å"}, "shortest_distances_of_other_pairs_Å": {"Sr–Hf": 3.53, "Sr–Nb": 3.53}, "lowest_mixture_of_other_formulas": [{"formula": "SrHfO3", "space_group": "Pnma", "share_of_atoms": 0.5, "formation_energy_eV_per_atom": -3.652, "structure_is_from": "the Materials Project"}, {"formula": "SrNbO3", "space_group": "Pnma", "share_of_atoms": 0.5, "formation_energy_eV_per_atom": -3.095, "structure_is_from": "the Materials Project"}], "energy_above_that_mixture_meV_per_atom": 57}, "structure": {"cell": {"a": 8.154}, "sites": [["Sr", "8c", 0.25, 0.25, 0.25], ["Hf", "4a", 0, 0, 0], ["Nb", "4b", 0.5, 0.5, 0.5], ["O", "24e", 0.253, 0, 0]], "relaxed_in": "r²SCAN", "before_relaxation": {"source": "a calculated one from the Materials Project", "space_group": "Fm-3m", "cell": {"a": 8.233}, "sites": [["Sr", "8c", 0.25, 0.25, 0.25], ["Hf", "4a", 0, 0, 0], ["Nb", "4b", 0.5, 0.5, 0.5], ["O", "24e", 0.2516, 0, 0]]}}, "notes_on_the_results": {"notes": ["Through its 12 O, Sr shares faces with 6 Sr, 4 Hf and 4 Nb, and corners with 12 Sr. Through its 6 O, Hf shares faces with 8 Sr, and corners with 6 Nb. Through its 6 O, Nb shares faces with 8 Sr, and corners with 6 Hf.", "The magnetic order is undecided, since the lowest states are too close to rank with confidence.", "Its electrons could fill whole bands, but these overlap the next by at least 1.32 eV."]}, "run_times": {"relaxation_and_ground_state": ["The learned potential PET-MAD, first guess at the structure, which DFT may not use (10 atoms): 11 s on 4 vCPUs (AMD EPYC).", "r²SCAN single point, 9 runs: from 7 s (10 atoms, 6×6×6 k-mesh, light settings) to 45 s (20 atoms, 108 k-points, spin-polarised, light settings) on 4 vCPUs (Intel Xeon), summing to 2.8 min.", "r²SCAN relaxation, 2 runs (10 atoms, 7×7×7 k-mesh, spin-polarised, 4 steps): 4 s each on 16 vCPUs (AMD EPYC).", "r²SCAN single point with band energies (10 atoms, 9×9×9 k-mesh, bands at 72 k-points, spin-polarised): 28 s on 16 vCPUs (Intel Xeon).", "r²SCAN single point with density of states (10 atoms, 5×5×5 k-mesh, 10×10×10 k-mesh for the density of states, spin-polarised): 11 s on 4 vCPUs (AMD EPYC).", "r²SCAN+SOC single point with density of states (10 atoms, 5×5×5 k-mesh, 10×10×10 k-mesh for the density of states): 11 s on 16 vCPUs (AMD EPYC).", "Together these used 25 vCPU-minutes."]}}